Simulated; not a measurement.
{"formula": "SmPtSn", "space_group": "Pnma", "property": "surface energy and work function", "of": {"face": "(1 0 1)", "termination": "Sm2Pt, with Sn at 0.23 Å beneath it as cut"}, "method": {"name": "r²SCAN on a slab", "program": "our DFT code", "known_error": "In our r²SCAN tests, work functions were 0.2 eV too low on average and up to 0.7 (37 faces of 16 crystals), and five elements' mean surface energies within 21% of measurement; compounds' are untested."}, "notes": ["The surface stress is rough: in our test on one face of a metal, it went from 0.8 to 1.9 N/m with the mesh and the thickness.", "The cut breaks 12.0 Sm–Pt (3.07 to 3.30 Å), 12.0 Sm–Sn (3.34 to 3.36 Å), 4.0 Pt–Sn (2.73 Å) and 4.0 Sm–Sm (3.78 Å) bonds per nm², for the two new faces together.", "The slab is bare and stoichiometric. A learned potential (PET-OMat) chose its cut and starting positions, from which r²SCAN relaxed it. A reconstruction may have been missed, and no other thickness was tried.", "The values leave out spin–orbit coupling.", "The remaining notes are on the crystal's structure and ground state.", "A real form can lie above another if it is made at high pressure or temperature. DFT can also misrank two forms, as r²SCAN puts rutile above anatase, and hcp Co above bcc.", "Sm is calculated as trivalent, with its 4f electrons held in the core, so their moment and levels are left out. Its PAW file is pslibrary's, regenerated with an added f projector that was set by agreement with VASP.", "The ground state's values with spin–orbit coupling are our DFT code's without it, plus the changes that VASP finds in r²SCAN, since our DFT code can't add it with our PAW files that hold 4f electrons in the core."], "values": {"surface_energy_J_per_m2": 1.09, "work_function_eV": 3.21, "tensile_surface_stress_averaged_over_directions_N_per_m": 0.1, "outer_atoms_move_out_from_slab_middle_A": {"Sm": {"least": -0.24, "greatest": -0.05}, "Pt": -0.51}}, "structure": {"cell": {"a": 7.356, "b": 4.591, "c": 8.026}, "sites": [["Sm", "4c", 0.012, 0.25, 0.1961], ["Pt", "4c", 0.288, 0.25, 0.9098], ["Sn", "4c", 0.1773, 0.25, 0.5845]], "relaxed_in": "r²SCAN", "starting_structure": "a calculated one from the Materials Project", "slab": {"atoms": 24, "thickness_A": 10.8, "surface_cell": {"a": 4.59, "b": 10.89, "gamma": 90.0}}}, "ground_state": {"method": "r²SCAN", "program": "our DFT code", "energy_above_hull_meV_per_atom": 9, "magnetic_order_without_4f_moments": "none"}, "notes_on_the_results": {"notes": ["The remaining notes are on the crystal's structure and ground state.", "The crystal lies 9 meV per atom above another structure of this formula, one from the Materials Project in space group P-62m."]}, "run_times": {"this_property": ["The learned potential PET-OMat, first guess at the structure, which DFT may not use (12 atoms): 7 s on 4 vCPUs (AMD EPYC).", "The learned potential PET-OMat, screening and relaxations of candidate slabs, 3 runs (at most 112 atoms): from 30 s (1 face) to 3.5 min (14 faces) on 16 vCPUs (AMD EPYC), summing to 4.6 min.", "Our DFT code, r²SCAN relaxation in a fixed cell, 3 runs (24 atoms, cell with vacuum): from 81 s (40 k-points, 5 steps) to 94 s (32 k-points, 5 steps) on 16 vCPUs (Intel Xeon), summing to 4.4 min.", "Our DFT code, r²SCAN single point, 6 runs: from 22 s (12 atoms, 756 k-points) to 90 s (24 atoms, 96 k-points, cell with vacuum) on 16 vCPUs (Intel Xeon), summing to 5.2 min.", "Together these used 3.8 vCPU-hours.", "These runs were for 3 cuts of its faces together."]}}